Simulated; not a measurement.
{"formula": "NaCoZnH6", "space_group": "P312", "property": "Bader charges", "method": {"name": "r²SCAN, with Bader's analysis of the density", "program": "our DFT code", "known_error": "In our tests on over 100 crystals, our DFT code's and VASP's mean charges of an element differed by 0.01 e in the median, and by about 0.3 e at most, in perchlorates, where our DFT code's match a calculation with all the electrons."}, "notes": ["A Bader charge is not an oxidation state: in a salt it's usually smaller, and in an alloy it also counts how the atoms share the space.", "Our own script averages the atoms' charges, and gives any maximum of the density on a bond between two like atoms of a non-metal or metalloid to those atoms.", "The remaining notes are on the crystal's structure and ground state.", "The gap in r²SCAN is typically 20 to 30% too narrow, by our tests."], "structure": {"cell": {"a": 4.403, "c": 4.864}, "sites": [["Na", "1a", 0, 0, 0], ["Co", "1d", "1/3", "2/3", 0.5], ["Zn", "1f", "2/3", "1/3", 0.5], ["H", "6l", 0.0521, 0.3995, 0.3064]], "relaxed_in": "r²SCAN", "starting_structure": "a calculated one from the Alexandria database"}, "values": {"mean_charges_e": {"Na": 0.88, "Co": 0.48, "Zn": 0.92, "H": -0.38}, "mean_basin_volumes_Å3": {"Na": 9.6, "Co": 11.0, "Zn": 12.3, "H": 8.1}}, "ground_state": {"method": "r²SCAN", "program": "our DFT code", "energy_above_hull_meV_per_atom": 0, "magnetic_order": "none"}, "run_times": {"this_property": ["Our DFT code, r²SCAN single point with Bader charges (9 atoms, 648 k-points): 16 s on 4 vCPUs (Intel Xeon)."]}}